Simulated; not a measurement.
{"property": "capture of carriers at a defect's level", "host": "β-Si₃N₄", "formula": "Si3N4", "space_group": "P6_3/m", "defect": "Hf on a site of Si next to a vacancy of N", "symbol": "Hf_Si–v_N", "level": "(-2/-3)", "lies_on": "site 2 of N's 2 kinds (3 Si at a mean 1.74 Å in the crystal)", "series": ["Capture at the levels of Hf_Si–v_N in β-Si₃N₄", "Capture at the (-2/-3) level of Hf_Si in β-Si₃N₄, alone and with a neighbouring defect", "Capture at the (-2/-3) level of v_N in β-Si₃N₄, alone and with a neighbouring defect"], "method": "Every value is calculated by DFT, and not measured, in our plane-wave PAW DFT code. Each is under its method's name: the screened hybrid HSE06; DD-r²SCAN, which is r²SCAN with a share of 1/ε∞ = 0.248 of unscreened exact exchange; the middle-range hybrid HISS; or plain r²SCAN, whose gap is too narrow. The cell has 168 sites, on r²SCAN's lattice, with one mean-value k-point and smooth cutoffs centred on 480 eV (HSE06 and HISS) and 510 eV (DD-r²SCAN and r²SCAN). Each charge's start came from a search of many sites, shapes and spins in r²SCAN and HSE06, on an earlier build. HSE06 relaxed those starts. To find two states that a downhill path joins, one charge's structure is then given the other charge and relaxed. Each method relaxed both states at those spins, and followed each along the line through the minima, with closed shells kept unpolarised. Lower electronic states were searched for at both minima's structures, and not at the other points. The points take a looser SCF tolerance than the default, which moved a test's energy by under 0.2 meV. Where the carrier leaves its orbital on the defect, the difference of the two curves is extended as a straight line. Levels have Kumagai and Oba's correction (Phys. Rev. B 89, 195205), and count from that method's own band edges. The ions beyond the cell are added, as a second vibration that a point charge displaces, to the relaxation energies, Huang–Rhys factors, light, barriers and cross-sections. Cross-sections follow Alkauskas, Yan and Van de Walle (Phys. Rev. B 90, 075202), on each method's anharmonic curves. All take HSE06's electron–phonon coupling with the bands within 26 meV of the edge, uncorrected for the cell's charge, and a point charge's Sommerfeld factor at HSE06's harmonic mean mass. That analysis is by our own code. There is no spin–orbit coupling, dispersion term, vibrational entropy or narrowing of the gap by vibrations.", "lab_check": {"result": "This kind missed most of the marks that were set before it was compared with measurements. Only its levels passed. The figures are HSE06's, mostly for Si, Ge and GaN, and no gate oxide or silicon nitride was checked.", "levels": "Passed in HSE06 and DD-r²SCAN, and missed in the other two. 55 of 57 were found, and missed by 0.13 eV on average (10% of the gap), and by up to 0.67. DD-r²SCAN's missed by 0.13, HISS's by 0.18 and r²SCAN's by 0.28. Differences within a host missed by 0.14 eV, which is 90% of their mean size, though those over 0.2 eV had the right sign in 93% of pairs. The only three in oxides (Ga₂O₃ and ZnO) were all about 0.4 eV too shallow (34 to 71% of their depth). HSE06's gaps of GaN and AlN are 8% too narrow, and the other hybrids' 5 to 16% too wide. Oxides' gaps may be further off.", "relaxation_energies": "Missed. 20 were too large by 0.17 eV on average (53% of the measured mean), as an offset and not a factor, and the other hybrids' were larger still. In GaN about 0.07 eV of that comes from how the measured ones are defined. Changes within a host were good to 28%, and those over 0.1 eV had the right sign in 96% of pairs. Ten phonon energies were 37% too low, largely as they leave out the ions beyond the cell.", "light": "Missed. All 16 energies were too low, by 0.45 eV on average (17%; DD-r²SCAN's missed by 12% and HISS's by 11%) and by up to 1.3 in ZnO, though changes over 0.2 eV within a host all had the right sign. Ten widths in GaN were within 11% on average, but their order was unreliable.", "cross_sections": "Missed badly. 30 of 44 got a value. The 16 that release under three times their relaxation energy were off by a median factor of 10, and by up to 10⁵. The other 14 were off by a median factor of about 6,000, and by up to 10¹⁰ or more, nearly all too low, as were all 7 at attractive centres.", "barriers": "Missed. The cross-sections' own had a value for only 11, which missed by 0.02 eV on average, or as much as their size. Of the 16 classical barriers on the curves, 8 were under 0.1 eV, and the rest were 0.12 to 2.3 eV. So a high barrier or a small cross-section here doesn't show that the real capture is slow."}, "known_error": "A random sample, of 69 levels of 25 defects, was repeated in HSE06 in a cell about twice as large, at one k-point. In gaps over 2 eV the levels moved by 0.3% of the gap on average, the relaxation energies by 1.5% of their mean and the barriers by 5% of theirs. In narrower gaps those were 1.3%, 7% and 27%, the last mostly in a few cases. Cross-sections typically moved under twofold, but at worst by over 10⁵ (in Ge). By the later, fuller set of those repeats, about one in nine distances between the minima, and one in seven Huang–Rhys factors, moved by 10% or more. Searching 26 crossings in all coordinates changed their barriers by about 20% of their mean, and lowered 5 by over 0.1 eV. In a small cell, VASP's HSE06 repeated 172 sums of the two relaxation energies to 0.3% of their mean in the wider gaps, and to 0.5% in the narrower. In one more it ended in another electronic state, and was 55% higher. A barrier that rests on an extended curve is rough. Searching 61 defects again, with three times the random moves, found a lower state at 7 of their 183 stable charges (4%).", "definitions": "Q is the mass-weighted distance along the straight line from the higher charge's minimum (x = 0) to the lower's (x = 1). A charge's relaxation energy is its energy at the other's structure above its own minimum. Its phonon energy is from the cell's curvature along Q about that minimum, and its Huang–Rhys factor counts the phonons in its relaxation. A barrier on the curves is the least classical energy at which the two states meet, with the carrier at its band's edge. Tunnelling or a crossing off the line can make a real activation energy far lower, and a repulsive centre's field adds to it. Marcus's is (released − λ)²/4λ, for the mean relaxation energy λ, where the two are within twofold. A capture is inverted if it releases more than the final charge's relaxation energy. Light's energies are vertical ones, between the level and that band's edge. They're given where they lie in the gap and both charges keep the carrier on the defect, and don't show that it glows. A width is at half height, for a Gaussian. It takes one vibration along the line for all those in the cell, and so is narrower than they would give wherever soft and stiff ones both take part. A cross-section is for direct capture by many phonons alone, into one final structure, and is the coefficient over √(3kT/m), with the density-of-states mass. It leaves out capture through excited or hydrogen-like states, other vibrations, Auger capture and light, so a real one can be far larger. The carrier is taken to be in its band, though many oxides trap holes by themselves. A host's atom between the sites, with an empty site beside it, has sometimes just swung aside by about 1 Å, with its bonds whole. A small v is a vacancy.", "band_gap_eV": {"HSE06": 5.77, "DD-r²SCAN": 6.95, "HISS": 6.62, "r²SCAN": 4.99}, "level_above_valence_band_eV": {"HSE06": 5.47, "DD-r²SCAN": 6.19, "HISS": 6.24, "r²SCAN": 4.82}, "distance_between_the_minima_u½Å": {"HSE06": 2.1, "DD-r²SCAN": 2.07, "HISS": 2.15, "r²SCAN": 2.0}, "longest_move_of_an_atom_Å": {"HSE06": 0.32, "DD-r²SCAN": 0.32, "HISS": 0.34, "r²SCAN": 0.31}, "part_of_each_relaxation_energy_from_ions_beyond_the_cell_eV": 0.21, "states": [{"charge": -2, "net_spin_μB": 1, "structure_in_HSE06": "One Hf lies 0.34 Å from a 4-fold site of Si, with 3 N at 2.06 to 2.08 Å and 2 Si at 2.62 Å. A 3-fold site of N is empty, 1.41 Å from the Hf.", "relaxation_energy_eV": {"HSE06": 1.16, "DD-r²SCAN": 1.16, "HISS": 1.25, "r²SCAN": 1.06}, "phonon_energy_meV": {"HSE06": 48, "DD-r²SCAN": 49, "HISS": 51, "r²SCAN": 47}, "Huang_Rhys_factor": {"HSE06": 21.0, "DD-r²SCAN": 21.0, "HISS": 22.0, "r²SCAN": 20.0}}, {"charge": -3, "net_spin_μB": 0, "structure_in_HSE06": "One Hf lies 0.34 Å from a 4-fold site of Si, with 3 N at 2.05 to 2.09 Å and 2 Si at 2.58 Å. A 3-fold site of N is empty, 1.40 Å from the Hf.", "relaxation_energy_eV": {"HSE06": 0.71, "DD-r²SCAN": 0.72, "HISS": 0.7, "r²SCAN": 0.68}, "phonon_energy_meV": {"HSE06": 35, "DD-r²SCAN": 35, "HISS": 34, "r²SCAN": 35}, "Huang_Rhys_factor": {"HSE06": 16.0, "DD-r²SCAN": 16.0, "HISS": 16.0, "r²SCAN": 15.0}}], "electron_capture": {"reaction": "Hf_Si–v_N(-2) + e⁻ → Hf_Si–v_N(-3)", "centre": "repulsive", "energy_released_eV": {"HSE06": 0.29, "DD-r²SCAN": 0.76, "HISS": 0.39, "r²SCAN": 0.17}, "barrier_on_the_curves_eV": {"HSE06": 0.09, "DD-r²SCAN": 0.0, "HISS": 0.05}, "Marcus's_barrier_eV": {"HSE06": 0.11, "DD-r²SCAN": 0.01, "HISS": 0.09, "r²SCAN": 0.14}, "absorbed_light_that_frees_the_carrier_eV": {"HSE06": 1.45, "DD-r²SCAN": 1.93, "HISS": 1.64, "r²SCAN": 1.23}, "doubts_on_the_cross_section": "A point charge overstates the repulsion of so heavy or weakly screened a carrier.", "direct_multiphonon_cross_section_at_300_K_cm²": {"HSE06": 1.9e-21, "DD-r²SCAN": 2.5e-20, "HISS": 6.7e-21, "r²SCAN": 2.9e-22}, "its_range_among_the_hybrids_in_decades": 1.1, "in_HSE06": {"coupling_eV_per_u½Å": 0.015, "coupling_taken_at": "Hf_Si–v_N(-3)", "Sommerfeld_factor_at_300_K": 1.1e-05, "coefficient_at_300_K_cm³_per_s": 2.6e-14, "cross_section_cm²": {"150 K": 3.8e-23, "450 K": 1.3e-20}, "its_activation_energy_near_300_K_eV": 0.13}}, "hole_capture": {"reaction": "Hf_Si–v_N(-3) + h⁺ → Hf_Si–v_N(-2)", "centre": "attractive", "energy_released_eV": {"HSE06": 5.47, "DD-r²SCAN": 6.19, "HISS": 6.24, "r²SCAN": 4.82}, "barrier_rests_on_an_extended_curve_in": "HSE06, DD-r²SCAN, HISS and r²SCAN", "barrier_on_the_curves_eV": {"HSE06": "over 2.5", "DD-r²SCAN": "over 2.5", "HISS": "over 2.5", "r²SCAN": "over 2.5"}, "Marcus's_barrier_eV": {"HSE06": "over 2.5", "DD-r²SCAN": "over 2.5", "HISS": "over 2.5", "r²SCAN": "over 2.5"}, "emitted_light_eV": {"HSE06": 4.32, "DD-r²SCAN": 5.02, "HISS": 4.99, "r²SCAN": 3.76}, "its_width_at_0_K_eV": {"HSE06": 0.63, "DD-r²SCAN": 0.64, "HISS": 0.65, "r²SCAN": 0.61}, "absorbed_light_that_frees_the_carrier_eV": {"DD-r²SCAN": 6.9}, "doubts_on_the_cross_section": "In HSE06 the capture releases over three times its relaxation energy, where one vibration gives far too little, and other routes usually take over. An attractive centre often captures much faster through its hydrogen-like states.", "direct_multiphonon_cross_section_at_300_K_cm²": {"HSE06": "under 1e-24", "DD-r²SCAN": "under 1e-24", "HISS": "under 1e-24", "r²SCAN": "under 1e-24"}, "in_HSE06": {"coupling_eV_per_u½Å": 0.017, "coupling_taken_at": "Hf_Si–v_N(-2)", "Sommerfeld_factor_at_300_K": 62.0}}, "agreement_between_methods": {"the_level_lies": {"in the gap's upper half": "HSE06, DD-r²SCAN, HISS and r²SCAN"}, "the_lower_barrier_on_the_curves_is": {"the electron's": "HSE06, DD-r²SCAN, HISS and r²SCAN"}, "the_electron's_capture_is": {"not inverted": "HSE06, HISS and r²SCAN", "inverted": "DD-r²SCAN"}, "the_hole's_capture_is": {"inverted": "HSE06, DD-r²SCAN, HISS and r²SCAN"}, "range_of_λ_among_the_hybrids_as_percent_of_its_mean": 5}, "atoms_in_HSE06": {"orbital_that_takes_the_carrier": "By Löwdin's projections at x = 0.5 and one k-point, which can make like atoms differ, it has 47% on Hf1 (mostly d), 11% on Si3 (mostly p), 7% on Si1 (mostly p) and 7% on Si2 (mostly p), and 2% on the half of the atoms that is furthest from the defect.", "bonds_and_near_distances_that_change_most_Å_from_-2_to_-3": ["Si3–N8 1.756 → 2.001", "Si2–Si1 2.897 → 2.803", "Si2–Hf1 2.621 → 2.578", "Si1–Hf1 2.619 → 2.577", "Si3–N7 1.745 → 1.777", "N6–Si3 1.744 → 1.776", "Si2–N4 1.815 → 1.846", "Si1–N5 1.815 → 1.846", "N7–Si4 1.724 → 1.697"], "shortest_distances_between_a_vacancy's_neighbours_Å": ["Si–Hf 2.62 → 2.58 (3.05 in the perfect crystal)", "Si–Hf 2.62 → 2.58 (3.05 in the perfect crystal)", "Si–Si 2.90 → 2.80 (2.91 in the perfect crystal)"], "columns": "atom | place at x = 0, in Å from the defect's middle | move to x = 1, in Å | moments at x = 0 and 1, in μB | Bader charges likewise", "nearest_atoms": ["Hf1 | -0.11 0.69 0.00 | 0.02 0.00 0.00 | 0.46 0.00 | 1.95 1.83", "Si1 | 0.13 -1.48 1.45 | 0.02 0.02 -0.05 | 0.09 0.00 | 1.75 1.69", "Si2 | 0.13 -1.48 -1.45 | 0.02 0.02 0.05 | 0.09 0.00 | 1.75 1.69", "N1 | 1.67 1.74 0.01 | -0.04 0.08 0.00 | 0.02 0.00 | -2.28 -2.29", "N2 | -0.99 1.51 -1.69 | 0.01 0.01 -0.01 | 0.01 0.00 | -2.27 -2.28", "N3 | -0.99 1.51 1.70 | 0.01 0.01 0.01 | 0.01 0.00 | -2.27 -2.28", "N4 | -1.23 -2.67 -1.48 | 0.01 -0.01 0.00 | 0.02 0.00 | -2.39 -2.39", "N5 | -1.23 -2.67 1.48 | 0.01 -0.01 0.00 | 0.02 0.00 | -2.39 -2.39", "Si3 | 2.95 0.66 0.00 | -0.29 -0.15 0.00 | 0.06 0.00 | 3.17 2.69", "N6 | 3.03 -0.28 1.47 | 0.08 -0.01 0.06 | 0.03 0.00 | -2.41 -2.42", "N7 | 3.03 -0.28 -1.47 | 0.08 -0.01 -0.05 | 0.03 0.00 | -2.41 -2.42", "Si4 | 2.91 0.67 -2.91 | 0.03 0.00 -0.01 | 0.01 0.00 | 3.19 3.19", "N8 | 4.38 1.67 -0.01 | -0.08 -0.02 0.00 | 0.01 0.00 | -2.40 -2.35"]}, "curves_in_HSE06": {"columns": "x | Q in u½Å | the cell's energy in eV above its own minimum, of Hf_Si–v_N(-2) | of Hf_Si–v_N(-3). Brackets mark a point that the curve leaves out, as one charge's electrons are changing their state there or before it, and a dash one that wasn't obtained.", "points": ["-1.18 | -2.49 | 2.639 | 3.894", "-0.91 | -1.92 | 1.435 | 2.584", "-0.64 | -1.34 | 0.635 | 1.644", "-0.36 | -0.76 | 0.181 | 1.003", "0.00 | 0.00 | 0.000 | 0.499", "0.25 | 0.53 | 0.071 | 0.281", "0.50 | 1.05 | 0.262 | 0.131", "0.75 | 1.58 | 0.556 | 0.036", "1.00 | 2.10 | 0.950 | 0.000", "1.51 | 3.17 | 2.114 | 0.203", "1.84 | 3.88 | 3.198 | 0.640", "2.19 | 4.61 | (4.560) | 1.426", "2.54 | 5.35 | – | 2.616"]}, "host_crystal": {"primitive_cell_Å": ["0.0000 0.0000 -2.9061", "3.8027 -6.5865 0.0000", "-7.6055 0.0000 0.0000"], "supercell_matrix": [[0, 2, 1], [0, 1, -1], [-4, -1, 0]], "nearest_image_Å": 13.2, "means_over_directions_in_r²SCAN": {"optical_permittivity": 4.02, "static_permittivity": 7.75, "mean_longitudinal_optical_phonon_meV": 130}, "masses_of_one_band_and_valley_in_HSE06": {"electron": {"density_of_states": 0.71, "harmonic_mean": 0.47}, "hole": {"density_of_states": 1.0, "harmonic_mean": 0.96}}}, "run_times": ["HSE06 relaxation and search for lower electronic states in our DFT code, 3 runs (167 atoms): 21 to 23 s each on one H100.", "HSE06 in our DFT code: both charges' relaxations, the points of both curves, and the searches for lower electronic states (167 atoms): 171 s on one H100.", "HSE06 relaxation of the perfect supercell, and band edges in the primitive cell, in our DFT code (168 atoms): 27 s on one H200.", "HSE06 electron–phonon couplings with the band edges in our DFT code (167 atoms): 99 s on one H100.", "DD-r²SCAN in our DFT code: both charges' relaxations, the points of both curves, and the searches for lower electronic states (167 atoms): 170 s on one H100.", "DD-r²SCAN relaxation of the perfect supercell, and band edges in the primitive cell, in our DFT code (168 atoms): 17 s on one H200.", "HISS in our DFT code: both charges' relaxations, the points of both curves, and the searches for lower electronic states (167 atoms): 195 s on one H100.", "HISS relaxation of the perfect supercell, and band edges in the primitive cell, in our DFT code (168 atoms): 37 s on one H200.", "r²SCAN in our DFT code: both charges' relaxations, the points of both curves, and the searches for lower electronic states (167 atoms): 494 s on 32 vCPUs (Intel Xeon 6975P-C).", "r²SCAN relaxation of the perfect supercell, and band edges in the primitive cell, in our DFT code (168 atoms): 12 s on 32 vCPUs (AMD EPYC)."]}